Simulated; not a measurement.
{"material": "amorphous SiO₂/largely crystalline HfO₂ with an oxide layer of 75% Be and 25% Th", "family": "dipole layers between amorphous silica and largely crystalline hafnia", "design": {"dopant": "Be", "codopant": "Th", "share": 25}, "added_cations_1e14_per_cm2": {"Be": 5.44, "Th": 1.81}, "method": "Learned potentials made this structure. NEP89 quenched the two films, and PET-MAD relaxed them, and then, with every mass set to 25 u, melted the middle of the stack at 5000 K, held it at 3200 K for 4.5 ps, cooled it to 1400 K in 9 ps and then to 100 K, and relaxed it. r²SCAN at 500 eV (PAW, Γ point, dipole correction) then relaxed it for up to 12 steps, towards 0.12 eV/Å. Atoms tagged 0 stayed where the potentials put them, and those tagged 2 moved as one body. The undoped stacks' and crystalline oxides' values were calculated beforehand in the DFT code, with the same PAW files. A threshold shift is the vacuum step of a blank, which is the same stack with a layer of HfO₂, less this stack's.", "check_against_measurements": "This method missed its check: for six elements, differences between mean shifts were 0.32 V off, where 0.25 was allowed and predicting no change gives 0.44. That supports a large change's direction, and not its size. The other quantities are unchecked. No measured shift was compared for Be. No measured shift was compared for Th.", "limits": "There is no silicon channel, gate metal or fixed charge, and the layer was put at the interface by hand. The potentials have no explicit long-range electrostatics. PET-MAD's energies favour large dipoles more than r²SCAN's do, so it probably exaggerates differences between layers. The slab's free faces can set its gap. The melt's height is fixed by an assumed volume for each oxide, which the added thickness mostly repeats.", "note": "This is one small glass. Its step scatters from glass to glass by 0.6 to 1.2 V, depending on the layer, so only the mean of many is a prediction. A state's shares are as the DFT code divides it among the atoms, and another division would give other shares.", "zero_of_the_shifts": "The blank only adds HfO₂ to HfO₂, which should shift nothing, yet its vacuum step lies 0.26 ± 0.05 V from that of the stack with no layer, for an unknown cause. So the zero of these shifts is unsure by about that much, and those from the blank were mostly more negative than the measured ones. This layer's mean shift is negative from the blank and positive from the stack with no layer, so the calculation doesn't show which way it moves a threshold.", "threshold_shift_of_all_cells_V": {"mean": -0.109, "standard_error": 0.065, "cells": 127, "mean_from_the_stack_with_no_layer": 0.157}, "r2SCAN": {"vacuum_step_hafnia_less_silica_eV": -2.127, "slab_gap_eV": 3.464, "highest_filled_state_shares": {"O": 0.94, "Si": 0.04, "Hf": 0.0, "Th": 0.0, "Be": 0.02}, "lowest_empty_state_shares": {"O": 0.4, "Si": 0.0, "Hf": 0.59, "Th": 0.01, "Be": 0.0}, "threshold_shift_V": 0.269, "largest_force_left_eV_per_angstrom": 0.099, "dopants": {"Be": {"effective_coordination_number": 3.12, "oxygen_bond_angstrom": 1.569, "share_of_its_oxygens_on_Si": 0.5, "share_of_its_oxygens_on_Hf": 0.62}, "Th": {"effective_coordination_number": 6.36, "oxygen_bond_angstrom": 2.4, "share_of_its_oxygens_on_Si": 0.33, "share_of_its_oxygens_on_Hf": 0.75}}, "Si_O_Si_bridges": 41, "oxygens_on_one_Si": 14, "O_O_bonds": 0}, "structure_from_the_learned_potentials": {"cell_angstrom": [10.5, 10.5, 28.0], "elements": "O O Si O Si O O O O O Si Si O O O O O O O Si O O Si O O O O O Si O O O O Si O Si O Si O O Si O O O Si O O O Si O Si Si Si Si Si O O O O O O O O O Si Si Si Si O Si O Si Hf O O O Hf Hf O O O O O O Hf Hf O O O O O O O O O O O O O O O Hf Hf O O Hf Hf O O Hf Hf O O O Hf O O Hf Hf Hf O Hf O O O O O Hf O O Hf Hf O Hf O O O O Hf Hf O O Hf Hf Th Be O O O O O Th O O O Be Be Be O O Be Be", "tags": "000100110111100000111011001101010000010101100100101111111100111110000000112212212121222121111221222222112111122221221122112121122211211112121112111111111111111111", "positions_angstrom": [[3.497, 2.172, 6.21], [4.709, 10.22, 8.537], [0.591, 2.062, 8.572], [7.412, 2.546, 9.288], [2.102, 1.363, 6.22], [1.678, 7.81, 5.112], [0.964, 1.997, 10.144], [4.703, 5.383, 12.772], [9.574, 1.588, 8.228], [8.575, 0.495, 10.542], [6.049, 3.394, 9.165], [9.03, 2.245, 14.348], [5.507, 3.758, 10.646], [1.025, 2.388, 5.554], [9.637, 4.157, 6.303], [4.038, 8.484, 5.764], [7.383, 0.137, 8.179], [5.687, 0.768, 6.37], [4.39, 8.552, 10.437], [5.403, 5.264, 11.302], [10.194, 6.142, 10.207], [10.448, 8.305, 8.845], [4.154, 10.101, 10.021], [4.711, 5.301, 15.29], [1.365, 6.654, 7.492], [8.922, 6.267, 7.923], [8.115, 7.844, 9.989], [2.184, 7.362, 9.785], [2.509, 8.99, 5.87], [9.078, 9.239, 12.877], [2.26, 10.498, 5.345], [2.545, 10.341, 10.088], [4.19, 7.248, 8.14], [8.236, 1.189, 9.047], [9.948, 6.637, 5.577], [6.011, 10.142, 7.511], [7.526, 5.428, 5.883], [3.843, 7.243, 9.698], [5.747, 3.474, 6.284], [2.508, 1.256, 12.26], [4.978, 2.168, 6.824], [1.648, 5.355, 11.774], [9.059, 1.394, 12.966], [4.911, 2.234, 8.467], [9.001, 5.64, 6.431], [10.381, 6.888, 13.754], [5.216, 6.1, 6.244], [1.629, 1.094, 7.768], [9.301, 0.112, 11.968], [0.963, 3.523, 7.932], [5.605, 8.94, 13.31], [9.333, 7.121, 9.269], [4.261, 6.219, 14.077], [1.581, 0.775, 11.007], [9.755, 8.34, 14.086], [4.238, 5.879, 10.341], [4.964, 7.73, 14.284], [4.547, 1.685, 13.748], [6.573, 4.87, 8.337], [2.074, 9.091, 7.422], [2.238, 3.799, 14.314], [4.821, 0.603, 11.125], [6.356, 10.094, 14.126], [8.635, 8.029, 15.303], [4.041, 0.775, 12.548], [6.244, 4.941, 6.73], [4.938, 7.596, 6.772], [1.471, 7.997, 8.418], [6.199, 8.6, 7.044], [1.042, 6.544, 5.893], [1.518, 5.007, 5.61], [0.704, 3.779, 6.329], [10.171, 8.873, 18.884], [1.785, 0.654, 15.772], [6.438, 6.544, 21.073], [9.938, 4.021, 20.883], [6.249, 2.804, 19.025], [8.187, 5.428, 21.365], [8.183, 9.307, 22.819], [8.298, 0.003, 19.234], [6.437, 4.019, 20.881], [8.255, 5.486, 19.296], [2.937, 6.543, 21.074], [7.896, 5.341, 14.736], [4.687, 5.429, 21.365], [1.186, 0.181, 21.351], [8.19, 6.868, 22.885], [9.386, 4.6, 16.782], [9.936, 1.3, 21.065], [1.135, 7.646, 19.013], [8.293, 2.748, 19.034], [8.166, 8.103, 18.231], [4.254, 2.692, 19.005], [4.684, 9.308, 22.823], [4.687, 6.868, 22.888], [1.185, 4.826, 19.21], [6.434, 9.272, 20.869], [4.685, 4.054, 22.834], [9.937, 6.546, 21.063], [4.685, 1.613, 22.88], [9.937, 9.274, 20.867], [6.438, 8.018, 22.456], [3.158, 7.499, 18.769], [5.065, 2.798, 15.871], [2.937, 9.269, 20.869], [6.363, 4.409, 15.778], [8.928, 1.266, 17.703], [7.483, 2.563, 14.908], [6.787, 5.98, 11.248], [1.186, 5.429, 21.364], [9.937, 8.016, 22.45], [1.188, 4.055, 22.836], [1.186, 1.612, 22.882], [0.04, 2.281, 18.065], [2.937, 8.018, 22.456], [2.936, 1.295, 21.064], [2.675, 6.658, 14.192], [6.482, 9.648, 18.562], [9.937, 2.762, 22.463], [6.436, 2.761, 22.461], [6.713, 1.481, 17.562], [6.076, 0.963, 15.55], [8.185, 4.054, 22.837], [4.241, 0.298, 16.11], [2.935, 4.019, 20.88], [5.32, 7.99, 18.589], [6.758, 6.474, 16.538], [4.685, 0.179, 21.349], [1.182, 6.867, 22.885], [6.436, 1.296, 21.067], [3.15, 2.407, 15.25], [3.027, 4.355, 18.564], [8.186, 1.612, 22.884], [1.165, 5.304, 13.567], [1.058, 10.438, 19.231], [9.859, 3.664, 14.244], [0.456, 9.272, 14.762], [1.185, 9.307, 22.822], [9.816, 4.114, 18.637], [8.186, 0.182, 21.35], [4.805, 0.114, 19.206], [7.122, 9.842, 16.648], [6.618, 6.354, 18.472], [2.936, 2.761, 22.459], [2.842, 0.843, 18.182], [7.164, 7.457, 11.107], [2.956, 6.085, 17.509], [2.614, 2.967, 17.12], [4.631, 5.597, 19.311], [6.32, 4.344, 17.791], [9.553, 1.251, 15.558], [2.792, 9.081, 15.236], [0.38, 10.428, 11.621], [9.853, 9.847, 17.086], [4.028, 9.696, 13.129], [8.381, 8.888, 16.677], [0.194, 0.099, 15.722], [9.15, 4.61, 15.294], [6.417, 8.406, 12.102], [2.86, 8.968, 17.4], [1.085, 6.126, 10.624], [7.795, 6.705, 15.442]]}, "structure_after_r2SCAN": {"cell_angstrom": [10.5, 10.5, 28.0], "elements": "O O Si O Si O O O O O Si Si O O O O O O O Si O O Si O O O O O Si O O O O Si O Si O Si O O Si O O O Si O O O Si O Si Si Si Si Si O O O O O O O O O Si Si Si Si O Si O Si Hf O O O Hf Hf O O O O O O Hf Hf O O O O O O O O O O O O O O O Hf Hf O O Hf Hf O O Hf Hf O O O Hf O O Hf Hf Hf O Hf O O O O O Hf O O Hf Hf O Hf O O O O Hf Hf O O Hf Hf Th Be O O O O O Th O O O Be Be Be O O Be Be", "tags": "000100110111100000111011001101010000010101100100101111111100111110000000112212212121222121111221222222112111122221221122112121122211211112121112111111111111111111", "positions_angstrom": [[3.497, 2.172, 6.21], [4.709, 10.22, 8.537], [0.591, 2.062, 8.572], [7.41, 2.542, 9.291], [2.102, 1.363, 6.22], [1.678, 7.81, 5.112], [0.996, 2.031, 10.139], [4.805, 5.39, 12.783], [9.574, 1.588, 8.228], [8.612, 0.506, 10.526], [6.052, 3.391, 9.154], [9.275, 2.369, 14.227], [5.522, 3.765, 10.638], [1.025, 2.388, 5.554], [9.637, 4.157, 6.303], [4.038, 8.484, 5.764], [7.383, 0.137, 8.179], [5.687, 0.768, 6.37], [4.392, 8.563, 10.459], [5.459, 5.272, 11.287], [10.241, 6.127, 10.182], [10.448, 8.305, 8.845], [4.188, 10.107, 10.017], [4.892, 5.442, 15.301], [1.365, 6.654, 7.492], [8.922, 6.267, 7.923], [8.155, 7.849, 9.975], [2.199, 7.364, 9.778], [2.509, 8.99, 5.87], [9.174, 9.32, 12.855], [2.26, 10.498, 5.345], [2.592, 10.377, 10.075], [4.19, 7.248, 8.14], [8.236, 1.189, 9.047], [9.948, 6.637, 5.577], [6.011, 10.142, 7.511], [7.526, 5.428, 5.883], [3.858, 7.257, 9.7], [5.747, 3.474, 6.284], [2.607, 1.312, 12.224], [4.978, 2.168, 6.824], [1.76, 5.373, 11.701], [9.22, 1.502, 12.864], [4.911, 2.234, 8.467], [9.001, 5.64, 6.431], [10.573, 6.994, 13.606], [5.216, 6.1, 6.244], [1.629, 1.094, 7.768], [9.393, 0.167, 11.919], [0.963, 3.523, 7.932], [5.744, 9.01, 13.243], [9.36, 7.106, 9.263], [4.383, 6.283, 14.053], [1.652, 0.825, 10.988], [9.973, 8.436, 13.989], [4.284, 5.912, 10.362], [5.094, 7.805, 14.208], [4.718, 1.777, 13.63], [6.573, 4.87, 8.337], [2.074, 9.091, 7.422], [2.468, 3.914, 14.23], [4.907, 0.643, 11.052], [6.5, 10.154, 14.058], [8.928, 8.113, 15.252], [4.155, 0.857, 12.472], [6.244, 4.941, 6.73], [4.938, 7.596, 6.772], [1.471, 7.997, 8.418], [6.199, 8.6, 7.044], [1.042, 6.544, 5.893], [1.518, 5.007, 5.61], [0.704, 3.779, 6.329], [10.505, 9.018, 18.753], [2.054, 0.766, 15.621], [6.787, 6.672, 20.939], [10.287, 4.149, 20.749], [6.576, 2.921, 18.904], [8.537, 5.556, 21.231], [8.532, 9.435, 22.685], [8.652, 0.146, 19.102], [6.787, 4.147, 20.747], [8.592, 5.616, 19.159], [3.286, 6.671, 20.94], [8.15, 5.454, 14.642], [5.036, 5.557, 21.231], [1.535, 0.309, 21.217], [8.54, 6.996, 22.751], [9.797, 4.786, 16.626], [10.286, 1.428, 20.931], [1.456, 7.783, 18.934], [8.618, 2.908, 18.852], [8.488, 8.245, 18.112], [4.587, 2.852, 18.892], [5.034, 9.436, 22.688], [5.036, 6.996, 22.754], [1.527, 4.944, 19.081], [6.784, 9.4, 20.735], [5.034, 4.182, 22.7], [10.286, 6.674, 20.929], [5.034, 1.741, 22.745], [10.287, 9.402, 20.733], [6.787, 8.146, 22.321], [3.481, 7.67, 18.683], [5.336, 2.918, 15.714], [3.286, 9.397, 20.734], [6.584, 4.544, 15.653], [9.238, 1.407, 17.549], [7.762, 2.686, 14.845], [6.847, 5.981, 11.244], [1.535, 5.557, 21.23], [10.287, 8.144, 22.316], [1.537, 4.183, 22.702], [1.536, 1.74, 22.748], [0.357, 2.405, 17.919], [3.286, 8.146, 22.322], [3.285, 1.423, 20.929], [2.811, 6.734, 14.151], [6.823, 9.779, 18.432], [10.286, 2.89, 22.329], [6.786, 2.889, 22.327], [6.999, 1.584, 17.458], [6.33, 1.072, 15.454], [8.535, 4.182, 22.703], [4.517, 0.449, 16.071], [3.284, 4.147, 20.746], [5.655, 8.131, 18.478], [7.002, 6.621, 16.424], [5.034, 0.307, 21.215], [1.531, 6.995, 22.751], [6.786, 1.424, 20.933], [3.386, 2.526, 15.136], [3.364, 4.506, 18.419], [8.536, 1.74, 22.749], [1.296, 5.351, 13.488], [1.39, 10.578, 19.11], [10.1, 3.792, 14.1], [0.69, 9.382, 14.614], [1.535, 9.435, 22.687], [10.164, 4.249, 18.48], [8.536, 0.31, 21.216], [5.157, 0.266, 19.094], [7.462, 9.983, 16.516], [6.934, 6.472, 18.353], [3.286, 2.889, 22.325], [3.195, 0.985, 18.087], [7.232, 7.449, 11.087], [3.256, 6.261, 17.428], [2.919, 3.099, 17.022], [4.987, 5.728, 19.181], [6.642, 4.454, 17.654], [9.858, 1.387, 15.416], [3.008, 9.171, 15.156], [0.47, 10.45, 11.592], [10.18, 9.976, 16.947], [4.174, 9.783, 13.074], [8.701, 9.007, 16.582], [0.473, 0.224, 15.573], [9.408, 4.738, 15.174], [6.517, 8.46, 12.024], [3.166, 9.133, 17.332], [1.142, 6.142, 10.574], [8.068, 6.812, 15.359]]}, "run_times": ["melt and quench of 2 cells with the learned potential PET-MAD, 64 runs (162 atoms): 2,350 to 7,315 s each on 4 vCPUs (AMD EPYC, Intel Xeon).", "r²SCAN relaxation, 128 runs (162 atoms): 141 to 1,270 s each on 16 vCPUs (AMD EPYC, Intel Xeon).", "HSE06 single point, 4 runs (162 atoms): 645 to 1,052 s each on 16 vCPUs (AMD EPYC, Intel Xeon)."]}